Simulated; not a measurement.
{"formula": "La2MgPdO6", "space_group": "P2_1/c", "property": "electronic permittivity and Born charges", "method": {"name": "HSE06 perturbation theory, with the ions held, on the structure from r²SCAN", "program": "dft", "known_error": "In our tests of HSE06 on 19 crystals without moments, the electronic permittivity was typically 2% from the measured one, and at worst 35% too low."}, "notes": ["The indices and the reflectance, at normal incidence, hold well below the gap and above the vibrations, and the polarisability is by Clausius and Mossotti's relation. A single permittivity is a mean over directions, and the single index and the reflectance follow from the mean electronic permittivity. The principal indices are listed lowest first, and the birefringence is their spread.", "Tensors have x along a and y in the plane of a and b, and a Born tensor is that of the atom at its site's listed position, with a row for each direction of the field. An element's sites are numbered in the structure's order.", "The structure's stability wasn't tested in HSE06.", "The remaining notes are on the crystal's structure and ground state.", "In our tests on compounds of Rh, Ir, Pd, Pt or Au with oxygen or a halogen, the gap in r²SCAN was typically 30 to 50% narrower than HSE06's, which may itself be too wide."], "structure": {"cell": {"a": 5.579, "b": 5.611, "c": 9.656, "beta": 125.22}, "sites": [["La", "4e", 0.2581, 0.0384, 0.7499], ["Mg", "2a", 0, 0, 0], ["Pd", "2d", 0.5, 0, 0.5], ["O", "4e", 0.1731, 0.017, 0.253], ["O", "4e", 0.2587, 0.71, 0.0429], ["O", "4e", 0.3346, 0.2155, 0.0433]], "relaxed_in": "r²SCAN", "starting_structure": "a calculated one from the Alexandria database"}, "values": {"electronic_permittivity": 5.0, "refractive_index": 2.24, "principal_refractive_indices": [2.224, 2.231, 2.249], "birefringence": 0.025, "reflectance_below_the_gap": 0.146, "electronic_polarisability_Å3_per_formula_unit": 16.8, "electronic_permittivity_tensor": [[5.04, 0, -0.04], [0, 4.98, 0], [-0.04, 0, 4.97]], "born_charges_e": [{"site": "La", "mean": 4.23, "tensor": [[4.41, -0.3, -0.3], [-0.29, 4.18, 0.04], [0.21, 0.31, 4.1]]}, {"site": "Mg", "mean": 2.73, "tensor": [[2.7, -0.3, 0.5], [0.3, 2.77, 0.06], [-0.43, 0.14, 2.71]]}, {"site": "Pd", "mean": 2.63, "tensor": [[2.66, 0.05, 0.12], [-0.21, 2.55, -0.08], [-0.26, 0.07, 2.67]]}, {"site": "O1", "mean": -2.31, "tensor": [[-2.3, -0.16, -0.37], [-0.23, -1.87, 0.17], [-0.37, 0.11, -2.77]]}, {"site": "O2", "mean": -2.31, "tensor": [[-2.63, 0.35, 0.14], [0.33, -2.25, -0.08], [0.25, -0.03, -2.03]]}, {"site": "O3", "mean": -2.29, "tensor": [[-2.16, -0.36, 0.22], [-0.39, -2.73, 0.38], [0.25, 0.36, -1.99]]}]}, "ground_state": {"method": "r²SCAN", "program": "dft", "energy_above_hull_meV_per_atom": 0, "magnetic_order": "none"}, "run_times": {"this_property": ["HSE06 single point (20 atoms, 24 k-points): 95 s on 16 vCPUs (Intel Xeon).", "HSE06 DFPT permittivity and Born charges with their ground state (20 atoms, 24 k-points): 13 min on 16 vCPUs (Intel Xeon).", "Together these used 3.9 vCPU-hours."]}}